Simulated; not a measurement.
{"formula": "Sr2YWO6", "space_group": "C2/m", "property": "dielectric response", "method": {"name": "r²SCAN+U (U = 3 eV on W) finite displacements for the vibrations and the Born charges, by forces and Berry phases, and HSE06 perturbation theory for the electronic permittivity, at 0 K, in its magnetic order and averaged over that order's domains", "program": "dft", "known_error": "In our tests of this method on magnetic insulators in which HSE06 gave a value, most of them with a U, the electronic permittivity was typically 5% from the measured one (12 crystals, whose mean errors reached 10%), and the static one typically 7% (15, many measured at room temperature, whose mean errors reached 21%), but no tested crystal had a moment on a 4d or 5d metal."}, "notes": ["Perturbation theory here doesn't take r²SCAN with spin, so the electronic permittivity is HSE06's, on the same structure.", "The indices and the reflectance, at normal incidence, hold well below the gap and above the vibrations, and the polarisability is by Clausius and Mossotti's relation. A single permittivity is a mean over directions, and the single index and the reflectance follow from the mean electronic permittivity. The principal indices are listed lowest first, and the birefringence is their spread.", "Tensors have x along a and y in the plane of a and b, and a Born tensor is that of the atom at its site's listed position, with a row for each direction of the field. An element's sites are numbered in the structure's order.", "The listed frequencies are harmonic, at Γ and transverse, with each degenerate set given once. Stability away from Γ wasn't calculated.", "The values leave out spin–orbit coupling.", "The remaining notes are on the crystal's structure and ground state.", "The gap in r²SCAN+U may be too narrow, but a U on Mo or W can also open a gap in a crystal that is really a metal.", "The magnetic orders were compared without spin–orbit coupling, which is strong on W, and can change which is lowest.", "r²SCAN+U can choose the wrong magnetic order, or give one to a crystal that really has none.", "A U can give moments to a compound with one d electron that really has none, as it does the metal SrVO₃, and VO₂, whose ions really pair."], "caution": "Some of these results are doubtful; see the notes after them.", "values": {"static_permittivity": 26.2, "electronic_permittivity": 4.24, "ionic_permittivity": 22.0, "refractive_index": 2.06, "principal_refractive_indices": [2.021, 2.078, 2.08], "birefringence": 0.059, "reflectance_below_the_gap": 0.12, "electronic_polarisability_Å3_per_formula_unit": 17.4, "static_permittivity_tensor": [[22.2, 0, 4.7], [0, 36.4, 0], [4.7, 0, 20.1]], "electronic_permittivity_tensor": [[4.17, 0, -0.11], [0, 4.33, 0], [-0.11, 0, 4.23]], "born_charges_e": [{"site": "Sr", "mean": 2.5, "tensor": [[2.49, 0, 0.02], [0, 2.49, 0], [-0.09, 0, 2.52]]}, {"site": "Y", "mean": 4.55, "tensor": [[4.31, 0, -0.5], [0, 4.52, 0], [0.47, 0, 4.81]]}, {"site": "W", "mean": 6.18, "tensor": [[6.39, 0, 0.84], [0, 5.68, 0], [0.39, 0, 6.47]]}, {"site": "O1", "mean": -2.69, "tensor": [[-3.2, 0, -1.38], [0, -1.62, 0], [-1.33, 0, -3.26]]}, {"site": "O2", "mean": -2.58, "tensor": [[-2.32, 0.92, 0.6], [0.87, -2.99, -0.95], [0.49, -0.9, -2.45]]}], "infrared_active_frequencies_cm-1": [93, 130, 161, 190, 199, 230, 232, 256, 282, 302, 320, 328, 519, 540, 555], "permittivity_that_each_adds": [7.89, 1.87, 0.46, 0.71, 3.41, 0.0, 1.24, 0.32, 1.29, 1.02, 1.21, 0.59, 0.76, 0.53, 0.68], "other_optical_frequencies_cm-1": [86, 119, 132, 149, 149, 258, 350, 350, 404, 590, 606, 808], "highest_polar_longitudinal_frequency_cm-1": 749}, "structure": {"cell": {"a": 9.971, "b": 5.873, "c": 5.891, "beta": 125.62}, "sites": [["Sr", "4i", 0.2477, 0, 0.7315], ["Y", "2a", 0, 0, 0], ["W", "2d", 0, 0.5, 0.5], ["O", "4i", 0.2721, 0, 0.1854], ["O", "8j", 0.0491, 0.2604, 0.3126]], "relaxed_in": "r²SCAN+U (U = 3 eV on W)", "starting_structure": "a calculated one from the Alexandria database"}, "ground_state": {"method": "r²SCAN+U", "program": "dft", "energy_above_hull_meV_per_atom": 17, "magnetic_order": "antiferromagnetic"}, "notes_on_the_results": {"notes": ["Of the 22.0 that the ions add to the mean permittivity, 7.89 comes from the vibration at 93 cm⁻¹ (kinetic energy 50% Sr and 42% O), 3.41 from that at 199 cm⁻¹ (58% Y and 35% O) and 1.87 from that at 130 cm⁻¹ (67% Sr, 19% W and 11% O). The polar vibrations' mean frequency, weighted by what each adds and taken over inverse squares, is 134 cm⁻¹.", "The lowest optical vibration's kinetic energy is 52% O and 48% Sr, and the highest one's 100% O.", "Where the gap without exact exchange is narrow or closed, as it is here, HSE06's electronic permittivity can be far off.", "The structure's symmetry forbids piezoelectricity.", "For comparison, the crystal was relaxed again and calculated wholly in PBEsol, with a U of 6.2 eV on W. Its volume there is 1.3% smaller. Its gap on the k-mesh is then 1.84 eV. That gives a mean electronic permittivity of 4.56 and a static one of 27.5, with the lowest vibration at 84 cm⁻¹. That relaxation, and any run in PBEsol with phonons or Berry phases, count in this record's times, but not in its values.", "The remaining notes are on the crystal's structure and ground state.", "The lowest calculated mixture of competing phases rests on the fitted energy of W, with which that metal's compounds are usually off by 0.1 eV for each of its atoms, and seldom by over 0.3. Alloys and other metal-rich compounds of W are left out in r²SCAN+U, and one of them might lower the mixture."]}, "run_times": {"this_property": ["r²SCAN+U finite-difference Γ-point phonons with their ground state (20 atoms, 90 k-points, spin-polarised): 26 min on 16 vCPUs (AMD EPYC).", "r²SCAN+U single point with Berry-phase polarisation, 31 runs (20 atoms, 245 k-points, spin-polarised): 39 s to 3.1 min each on 16 vCPUs, summing to 50 min.", "HSE06 single point (20 atoms, 36 k-points, spin-polarised): 8.4 min on 16 vCPUs (AMD EPYC).", "HSE06 DFPT permittivity and Born charges with their ground state (20 atoms, 36 k-points, further k-points of its own for the field's response, spin-polarised): 14 min on 32 vCPUs (Intel Xeon).", "PBEsol+U single point, 4 runs (20 atoms, spin-polarised): from 12 s (24 k-points, light settings) to 25 s (36 k-points) on 4 vCPUs (AMD EPYC), summing to 72 s.", "PBEsol+U single point (20 atoms, 150 k-points, spin-polarised): 23 s on 16 vCPUs (AMD EPYC).", "PBEsol+U search for the lowest filling of the orbitals, 2 runs (20 atoms, 8 k-points, spin-polarised, light settings): 8 to 43 s each on 4 vCPUs (AMD EPYC).", "PBEsol+U relaxation (20 atoms, 36 k-points, spin-polarised, 8 steps): 28 s on 16 vCPUs (AMD EPYC).", "PBEsol+U single point with band energies, 2 runs (20 atoms, 150 k-points, spin-polarised): 29 s (bands at 45 k-points) and 61 s (bands at 132 k-points) on 16 vCPUs (AMD EPYC).", "PBEsol+U DFPT Γ-point phonons, permittivity and Born charges with their ground state (20 atoms, 60 k-points, further k-points of its own for the field's response, spin-polarised): 3.5 min on 16 vCPUs (AMD EPYC).", "Together these used 32 vCPU-hours."]}}